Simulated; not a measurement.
{"fragment": "SiH3I", "formula": "SiH3I", "face": "Mo(321)", "about": "Part of a network of reactions for the thermal atomic layer deposition of Mo on itself. The slab was cut from the crystal at rev-vdW-DF2's lattice (a = 3.149 Å), and is 8.2 Å thick, with its lowest 45% of atoms held. It has narrow (110) terraces, between close-packed steps. In rev-vdW-DF2's tests of this slab with Cl, CO and an adatom, a finer k-mesh than the energies' moved an energy of adsorption by up to 0.02 eV (0.9%), a wider cell (where the site was the same) by 0.010 eV (0.5%), and more held layers by 0.007 eV (0.4%), where the percentages are of those energies' mean size.", "method": "Plane-wave PAW DFT. rev-vdW-DF2 made the structures and vibrations, from starts that learned potentials proposed, and r²SCAN+rVV10, optB88-vdW and RPBE are single points on those structures. optB88-vdW is close kin to rev-vdW-DF2, so their agreement shows little, and RPBE has no dispersion, so it binds large fragments too weakly. A star marks what is adsorbed. Each fragment is alone in its cell on a clean face, where a film that grows is crowded and rough. Energies are electronic, with no zero-point energy unless they say so. The slab is Mo66, with its lowest 30 atoms held, in a cell of 1.11 nm² by 27.5 Å, with a dipole correction. Its k-mesh is 2×2 shifted for structures and 3×3 for energies, which are extrapolated from a Gaussian smearing of 0.2 eV. Each energy had a search for lower electronic states. rev-vdW-DF2's also tested for a magnet, and the other methods have spin only where it found one. Free molecules and solids were relaxed in rev-vdW-DF2 too, in cells and meshes of their own, and each method has one cutoff for them and the slab. Atoms count as bonded within 1.22 times the sum of their covalent radii plus 0.1 Å, and hollows of different stacking aren't told apart. Wavenumbers are with the slab held still, so by the reduced mass the stretch of a bond to one of its atoms is too low, by up to about half where that atom is much the lighter.", "search": "The learned potential PET-MAD relaxed 40 starts, which were made by bringing the free molecule down onto the face, so a form that lies behind a barrier isn't among them. It then tried 16 changes to the lowest. Another learned potential relaxed 96 more starts. DFT relaxed 5 of the proposed structures.", "known_errors": ["Against 9 binding energies of H, O and small molecules on Ru, Rh and Ir, derived from measurements, the mean absolute error was 0.33 eV (29% of the mean size) in rev-vdW-DF2, 0.49 (43%) in r²SCAN+rVV10, 0.33 (29%) in optB88-vdW and 0.29 (25%) in RPBE. In rev-vdW-DF2, all of them were too strong. RPBE's error is mostly that of NH₃ and two alkanes, which it binds too weakly or not at all. In rev-vdW-DF2, 7 differences between them of over 0.2 eV (0.61 on average) were 25% off, and 100% had the right sign. So rev-vdW-DF2 missed our pass mark (0.2 eV and 25%, with differences under 50% off and 85% right in sign). Trends between faces are barely tested. No measured case had a halogen, a precursor or a large ligand, or was on Mo or a compound.", "A random 75 early fragments were searched again, about three times as hard and from another seed. In rev-vdW-DF2 that found a state over 0.1 eV lower (3% of a mean formation energy) in 6 of them, by at most 0.8 eV. The larger ones among them had had about 50 to 65 starts on PET-MAD, where later ones have 112."], "first_starts_that_became_something_else_on_PET-MAD": {"SiH2* + H* + I*": 16, "SiH* + 2 H* + I*": 10, "3 H* + I* + Si*": 4, "SiH3* + I*": 3, "others": 1}, "outcome": "No minimum was found in which it stays whole. In rev-vdW-DF2 the lowest of its starts relaxed to SiH2* + H* + I*.", "run_times": ["a search for a fragment's poses with the learned potential PET-MAD (71 atoms): 164 s on 16 vCPUs (AMD EPYC).", "relaxations with a learned potential, and not DFT (71 atoms): 19 s on one shared H100.", "rev-vdW-DF2 relaxation of a slab, 6 runs (66 to 71 atoms): 29 to 898 s each on 16 vCPUs (AMD EPYC, Intel Xeon).", "rev-vdW-DF2 single point on a slab, with a search for lower electronic states, 2 runs (66 atoms): 27 to 326 s each on 16 vCPUs (AMD EPYC).", "r²SCAN+rVV10 single point on a slab, with a search for lower electronic states (66 atoms): 185 s on 16 vCPUs (AMD EPYC).", "optB88-vdW single point on a slab, with a search for lower electronic states (66 atoms): 40 s on 16 vCPUs (AMD EPYC).", "RPBE single point on a slab, with a search for lower electronic states (66 atoms): 35 s on 16 vCPUs (AMD EPYC)."]}